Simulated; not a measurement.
{"film": "Ir", "face": "Ir(211)", "precursor": "IrF6", "co_reactants": ["CH3OH"], "about": "A calculated cycle of thermal atomic layer deposition (ALD), in growth on one face of the film itself, so it says nothing of nucleation on another material. Its values are calculated, and use a measurement only where they say so. The precursor and the process may never have been tried, and volatility wasn't calculated. * marks an adsorbed species, (g) a gas and (s) a solid. Formulas show which atoms are joined, and no multiple bonds.", "caveat": "In rev-vdW-DF2's tests of this slab with Cl, CO and an adatom, a finer k-mesh than the energies' moved an energy of adsorption by up to 0.008 eV (0.4%), a wider cell (where the site was the same) by 0.009 eV (0.5%), and more held layers by 0.02 eV (1.2%), where the percentages are of those energies' mean size.", "series": ["Thermal ALD on Ir(211) with CH3OH, in which the metal's precursor changes", "Thermal ALD on Ir(211) from IrF6, in which the co-reactant changes", "Thermal ALD from IrF6 and CH3OH, in which the film or its face changes"], "conditions": "IrF6 at 10 Pa for 2 s, then CH3OH at 100 Pa for 10 s, each followed by 5 s in vacuum.", "method": {"slab": "The slab was cut from the crystal at rev-vdW-DF2's lattice (a = 3.859 Å), and is 8.5 Å thick, with its lowest 50% of atoms held. It has (111) terraces three atoms wide, between (100) steps.", "dft": "Plane-wave PAW DFT in our DFT code. Each adsorbed fragment and each step was calculated alone on a slab about 11 to 14 Å wide. Learned potentials proposed poses and paths, and rev-vdW-DF2 gave the structures and the adsorbates' harmonic vibrations. r²SCAN+rVV10, optB88-vdW and RPBE are single points on those. optB88-vdW is close kin to rev-vdW-DF2, so their agreement shows little. RPBE has no dispersion, and can leave a molecule unbound on those structures, which acts as a false barrier to its landing, so its kinetics means little for bulky precursors.", "network": "The steps were listed by rule: the loss of each ligand, the scissions of small fragments, chosen transfers of H and of ligands, and the ways to volatile products. A step outside that list may be faster. A metal complex or silane that any of our cycles doses is taken only in the pose in which it lands, even where a step makes it on the face. Some have a form that is lower by 0.2 to about 2 eV, so such a step can be far too slow. No step here joins C* to C2*, which can matter. ", "rates": "Harmonic transition-state theory, on the adsorbates' own modes less a saddle's lowest, with those under 50 cm⁻¹ raised to that, and ideal gases with their full entropy. There's no tunnelling, and equivalent paths count once. Diffusion and a molecule's landing in its adsorbed state are assumed to have no barrier. An atom joins or leaves a solid, with no barrier, as a bare adatom. On a flat face a lone one usually lies well above the solid, so the last ligand may leave more easily at a real step or island. A metal atom can also do so with one of the face's O, as at a kink, and in a further run with one halogen. Either can give etching, which may or may not be real. Where DFT's layers of a compound film's own elements, or of Al or Zn, gather into islands, atoms also pass straight between those and the solids, which can speed etching as well as growth, though a step's values are a lone adatom's. Other atoms first have to leave theirs.", "simulation": "Our own mean-field rate equations, with 15 sites a nm² and nothing fitted to measurements, ran from the clean face for up to 100 cycles. Residues can go on building up for thousands, so even a growth that isn't marked as still changing may later fall, or stop. By-products never return, one with a metal, Si or B but no C or H leaves no faster than its vapour pressure in that functional allows (where it isn't also a reactant, and the calculated solids and 100 Pa of O2 can make it up; RPBE's is often many powers of ten above the others', and can give false etching), and the face keeps its structure. In a cycle, residues stay on top and block the face, and a solid that their chemical potentials favour is only noted. The precursor was also run by itself, on the steps that all its cycles on this face share, and once more with its metal's carbides, nitrides, oxides and phosphides free to grow and one atomic layer of the film within reach. Any carbon of its own can also become graphite, with no barrier, in a third such run, and in no other. In those three its own O, and its N except on a nitride, are crowded as its other fragments are. No other solid has a surface of its own, so the model can miss the growth of an oxide that ends a real window. The cycles ended sooner only where they repeated exactly, or were very slow to integrate. Any others are marked as still changing if their deposit varied by over 5% plus 0.005 atoms a nm² in the last 30, unless they swing. A swing's mean can depend on the time steps. Bare foreign adatoms that are under 1e-20 a site name no solid, unless the face also holds islands of them, or bare carbon chains.", "crowding": "A fragment's binding weakens as in DFT's layers of it, or of one with the same two or more atoms other than H, and steeply beyond the densest, which a small cell can make too sharp for a large ligand. Any other, and NH3, is raised by the layer's spreading pressure times its van der Waals footprint, and if it's volatile by at most its binding. Any attraction in DFT's layers is left out, unless single atoms gather into islands. A gas with a calculated vapour pressure counts as volatile above 1e-4 Pa, a sharp switch that can itself start or stop the growth. Only this cycle's own layers lend their curves, so another cycle on this face may crowd the same fragment differently. A molecule that may lie on top of the layer takes almost no room, so one that evaporates slowly can pile up past a layer. A metal complex's saddle is raised as its reactants are, and any other by the mean of its two sides. There are no hydrogen bonds between unlike species, so NH3 and H2O are hindered too much. In 5678 of our rev-vdW-DF2 calculations of a fragment or a saddle in a layer of another, made after this rule was chosen, the mean rise was 0.52 eV, and 0.80 eV by this rule, whose mean error was 0.50 eV (77% of the rises' mean size). 40% of those layers were of O, CO, Cl or F, and 75% on pure metals. A full layer can jam, since a step's products need their whole size in it, which can give a false lack of growth. Growth can be very sensitive to those sizes: making one residue 7% smaller cut one cycle's a hundredfold, and giving fragments that differ only in H their own sizes, in place of one, moved some onsets by over 200 K, in several functionals alike. The model also assumes that H crowds only H, that bare metal atoms crowd only each other, that a co-reactant's own O, N, halogen, Si, B, Al or Zn species crowd only each other (but for O beside a halide or oxide precursor), and that all the rest crowd each other. In DFT's layers those groups do crowd each other. The assumption stands in for a real layer's defects and for reactions on top of it, so the groups' amounts can add up to more than a real face holds. One further run has a single group."}, "checks_against_measurements": ["This model missed our pass mark against published processes (70% of each outcome right, and temperatures within 50 K, better than guessing their median and 75% in order). So did an earlier version, whose cases guided its changes. It ran at its own doses, on flat faces, and is fitted to no case, but wasn't built blind to any. Growth counted, self-limited or not, at any temperature that the paper tried, unless one foreign solid stayed favoured. The figures are rev-vdW-DF2's. Its new cases are too few for a pass. Of 6 processes that grew the metal, it grew it in 3, but all of those are just old cases with one more dose. In 6 that grew an oxide or a nitride, it grew no metal, but nothing else either. For 7 precursors, its temperatures of decomposition were a mean 219 K from the published ones (42% of the absolute temperature; +162 K with its sign), or 120 K (23%; +40 K) if their carbon can become graphite, against 85 K for guessing their median. Many of the published ones are only upper bounds, and one is disputed. On the old cases, which are no test of the changes, it grew the metal in 19 of the 24 that did (RPBE in 4, and rev-vdW-DF2 in 2 if every adsorbate crowds every other), and wrongly in 3 of the 11 that didn't. It was off by 78 K (16%; +58 K) in 18 lowest reported temperatures of growth, against 47 K for guessing, and by 267 K (50%; +255 K) in 8 of decomposition, or 126 K (24%; +37 K) with graphite, against 86 K. Temperatures outside 50 to 650 °C count as those ends, and without graphite 9 of the 15 precursors didn't decompose below 650 °C. Most of the processes that grew the metal burn the ligands of Ru, Rh or Ir, and none confirms the model's growth from a chloride, or of a silicide or an aluminide.", "Against the tabulated enthalpies of 26 whole reactions of 12 precursors (halides, carbonyls and RuO₄), for each molecule of precursor, the mean absolute error was 1.57 eV (47% of the mean size) in rev-vdW-DF2, 1.59 (47%) in r²SCAN+rVV10, 1.94 (57%) in optB88-vdW and 1.76 (52%) in RPBE. Every one was too far uphill in every method, so the methods' spread doesn't show this error. VASP repeated three of them in all but RPBE, and was a further 0.05 to 0.36 eV uphill (2% to 13% of the error). In rev-vdW-DF2, 93 differences between them of over 0.3 eV (5.1 on average) were 15% off, and 95% had the right sign. So rev-vdW-DF2 missed our pass mark (0.5 eV and 15%). For 3 that burn two precursors' ligands, the mean absolute error was 5.53 eV (8.9% of the mean size) in rev-vdW-DF2, 4.46 (7.1%) in r²SCAN+rVV10, 5.67 (9.1%) in optB88-vdW and 4.88 (7.8%) in RPBE. So rev-vdW-DF2 missed our pass mark (the same).", "Against 15 barriers of small molecules on Ru, Rh, Ir and NiAl, derived from measurements (three are those of functionals that match molecular beams, one of them RPBE), the mean absolute error was 0.41 eV (46% of the mean size) in rev-vdW-DF2, 0.50 (55%) in r²SCAN+rVV10, 0.35 (39%) in optB88-vdW and 0.16 (18%) in RPBE. On average rev-vdW-DF2 put the 7 from the gas 0.56 eV (77%) too low, the 5 splittings on the surface 0.29 eV (31%) too low and the 3 recombinations 0.28 eV (22%) too high. In rev-vdW-DF2, 29 differences between them of over 0.2 eV (0.87 on average) were 58% off, and 86% had the right sign. So rev-vdW-DF2 missed our pass mark (0.2 eV and 25%, with differences under 50% off and 85% right in sign). RPBE met it. Trends between faces are barely tested. No measured case had a halogen, a precursor or a large ligand, or was on Mo or a silicide.", "Against 9 binding energies of H, O and small molecules on Ru, Rh and Ir, derived from measurements, the mean absolute error was 0.33 eV (29% of the mean size) in rev-vdW-DF2, 0.49 (43%) in r²SCAN+rVV10, 0.33 (29%) in optB88-vdW and 0.29 (25%) in RPBE. In rev-vdW-DF2, all of them were too strong. RPBE's error is mostly that of NH₃ and two alkanes, which it binds too weakly or not at all. In rev-vdW-DF2, 7 differences between them of over 0.2 eV (0.61 on average) were 25% off, and 100% had the right sign. So rev-vdW-DF2 missed our pass mark (0.2 eV and 25%, with differences under 50% off and 85% right in sign). Trends between faces are barely tested. No measured case had a halogen, a precursor or a large ligand, or was on Mo or a compound."], "this_network": {"fragments": 43, "steps": {"with a saddle": 63, "with no saddle on their lowest proposed path": 4, "with an estimated top": 1, "dropped, since a fragment of theirs falls apart by itself": 1}, "layers": 11}, "how_steps_are_given": "Each functional's list is the reaction energy and the barrier (electronic, in eV), and log10 of the rate constant per second at 200, 300 and 400 °C. All are for the bare face, and count from reactants that lie apart, so crowding changes them. A rate is the constant times each reactant's coverage, and a landing's is for one site at its dose's pressure. The bonds and the prefactor are rev-vdW-DF2's, and the prefactor goes with the electronic barrier at 300 °C. The lists of fastest steps rank only scissions, chosen transfers and desorption, and not additions or most other reverse steps, which may be faster.", "cycle": {"simulation": "rev-vdW-DF2's at 150 °C", "outcome": "self-limited growth", "its last cycle's balance for each Ir atom, to two figures, without traces but with side reactions, which an endless supply of gas can make huge": "41 IrF6(g) + 38 CH3OH(g) → Ir(s) + 40 IrF4(g) + 5.9 HCHO(g) + 32 CO(g) + 27 H2(g) + 86 HF(g)", "doubt": "For its gases to leave at 150 °C, the model's crowding has to weaken their binding: IrF4's by at least 1.7 eV. On a real face they may stay, or react in another way.", "route": "One closed route along that cycle's net flows, for one unit of Ir. Others run beside it, so its net reaction needn't be the balance.", "net": {"reaction": "IrF6(g) + 3/2 CH3OH(g) → Ir(s) + 3/2 CO(g) + 6 HF(g)", "electronic energy, and free energy at 200, 300 and 400 °C with each gas at 1 bar, in eV": {"rev-vdW-DF2": [-3.62, -7.26, -7.96, -8.66], "r²SCAN+rVV10": [-3.21, -6.86, -7.55, -8.25], "optB88-vdW": [-3.37, -7.01, -7.71, -8.41], "RPBE": [-3.82, -7.46, -8.16, -8.85]}, "agreement": "The functionals agree on the sign at 300 °C, where they differ by up to 0.61 eV, or 8% of its mean size.", "by_other_methods": {"about": "Enthalpy at 298 K, partly from measurement. The gases and the solid's free atoms are in each method, in Gaussians, with rev-vdW-DF2's vibrations. The atoms condense by their elements' measured enthalpies of sublimation (CRC Handbook, 2000), and a compound forms from its elements in rev-vdW-DF2. It has no spin–orbit coupling, whose lowering of a heavy atom would put deposition further downhill. No rate or simulation uses it. Against the tabulated enthalpies of 12 reductions of gaseous halides and oxides by H₂, the mean absolute error was 0.46 eV (20% of the mean size) in ωB97M-V, 0.55 (23%) in ωB97M(2) and 0.35 (15%) in CCSD(T). So ωB97M-V missed our pass mark (0.5 eV and 15%). On the 26 reactions by which the slabs' methods were checked, the mean absolute error was 0.72 eV (21% of the mean size) in ωB97M-V, 0.85 (25%) in ωB97M(2) and 0.32 (9.4%) in CCSD(T). On the 3 that burn ligands, the mean absolute error was 1.68 eV (2.7% of the mean size) in ωB97M-V, 1.68 (2.7%) in ωB97M(2) and 0.32 (2.1%) in CCSD(T) (on the 1 that gave a value). No scored case had Rh or Ir.", "enthalpy_at_25_°C_eV": {"CCSD(T)": -6.48, "ωB97M-V": -5.93, "ωB97M(2)": -5.59}}}, "doses": [{"dose": "IrF6", "sum": "IrF6(g) + 3/2 CO* → Ir(s) + 3/2 CO(g) + 6 F*", "steps": [{"step": "IrF6(g) → IrF6*", "rev-vdW-DF2": [-2.92, 0.0, 3.7, 3.6, 3.6], "r²SCAN+rVV10": [-3.47, 0.0, 3.7, 3.6, 3.6], "optB88-vdW": [-3.07, 0.0, 3.7, 3.6, 3.6], "RPBE": [-1.76, 0.0, 3.7, 3.6, 3.6]}, {"step": "IrF6* → IrF5* + F*", "rev-vdW-DF2": [-1.56, 0.0, 12.4, 12.4, 12.4], "r²SCAN+rVV10": [-1.84, 0.0, 12.8, 12.7, 12.7], "optB88-vdW": [-1.53, 0.0, 12.5, 12.4, 12.4], "RPBE": [-1.09, 0.03, 12.0, 12.1, 12.1], "bonds_at_the_saddle": "Ir–F 2.19 Å", "log10_prefactor": 12.4}, {"step": "IrF5* → IrF4* + F*", "rev-vdW-DF2": [-0.74, 0.13, 11.6, 11.8, 12.0], "r²SCAN+rVV10": [-0.54, 0.23, 10.6, 11.0, 11.3], "optB88-vdW": [-0.77, 0.13, 11.7, 11.9, 12.1], "RPBE": [-1.2, 0.16, 11.3, 11.6, 11.8], "bonds_at_the_saddle": "Ir–F 2.46 Å", "log10_prefactor": 13.0}, {"step": "IrF4* → IrF3* + F*", "note": "Its lowest proposed path had no saddle. Any further barrier is the height of a pose on that path over the lowest one.", "rev-vdW-DF2": [-0.87, 0.0, 13.0, 13.1, 13.1], "r²SCAN+rVV10": [-1.01, 0.0, 13.0, 13.1, 13.1], "optB88-vdW": [-0.76, 0.0, 13.0, 13.1, 13.1], "RPBE": [-0.46, 0.07, 11.7, 11.8, 11.9], "log10_prefactor": 13.1}, {"step": "IrF3* → IrF2* + F*", "note": "Its lowest proposed path had no saddle. Any further barrier is the height of a pose on that path over the lowest one.", "rev-vdW-DF2": [-1.14, 0.0, 13.0, 13.1, 13.1], "r²SCAN+rVV10": [-1.22, 0.0, 13.0, 13.1, 13.1], "optB88-vdW": [-1.09, 0.0, 13.0, 13.1, 13.1], "RPBE": [-1.24, 0.0, 13.0, 13.1, 13.1], "log10_prefactor": 13.1}, {"step": "IrF2* → IrF* + F*", "note": "Its lowest proposed path had no saddle. Any further barrier is the height of a pose on that path over the lowest one.", "rev-vdW-DF2": [-0.81, 0.06, 12.8, 13.0, 13.1], "r²SCAN+rVV10": [-0.77, 0.19, 11.4, 11.8, 12.1], "optB88-vdW": [-0.79, 0.05, 12.9, 13.1, 13.1], "RPBE": [-0.89, 0.0, 13.0, 13.1, 13.1], "log10_prefactor": 13.5}, {"step": "IrF* → Ir* + F*", "rev-vdW-DF2": [0.41, 0.82, 3.8, 5.3, 6.3], "r²SCAN+rVV10": [0.34, 0.81, 3.9, 5.4, 6.4], "optB88-vdW": [0.38, 0.8, 4.0, 5.5, 6.5], "RPBE": [0.52, 0.88, 3.1, 4.8, 5.9], "bonds_at_the_saddle": "Ir–F 2.77 Å", "log10_prefactor": 12.5}, {"step": "CO* → CO(g)", "times": "3/2", "rev-vdW-DF2": [2.45, 2.45, -9.7, -5.3, -2.3], "r²SCAN+rVV10": [2.71, 2.71, -12.5, -7.6, -4.2], "optB88-vdW": [2.4, 2.4, -9.1, -4.8, -1.9], "RPBE": [2.14, 2.14, -6.4, -2.6, 0.1], "log10_prefactor": 16.2}, {"step": "Ir* → Ir(s)", "reaction_energy_eV": {"rev-vdW-DF2": -0.52, "r²SCAN+rVV10": -0.51, "optB88-vdW": -0.49, "RPBE": -0.47}}]}, {"dose": "CH3OH", "sum": "3/2 CH3OH(g) + 6 F* → 6 HF(g) + 3/2 CO*", "steps": [{"step": "CH3OH(g) → CH3OH*", "times": "3/2", "rev-vdW-DF2": [-0.92, 0.0, 5.2, 5.1, 5.1], "r²SCAN+rVV10": [-1.11, 0.0, 5.2, 5.1, 5.1], "optB88-vdW": [-0.93, 0.0, 5.2, 5.1, 5.1], "RPBE": [-0.27, 0.0, 4.2, 3.9, 3.8]}, {"step": "CH3OH* + F* → CH3O* + HF*", "times": "3/2", "rev-vdW-DF2": [0.08, 0.23, 9.4, 9.7, 10.0], "r²SCAN+rVV10": [0.17, 0.29, 8.7, 9.2, 9.5], "optB88-vdW": [0.09, 0.23, 9.4, 9.7, 10.0], "RPBE": [0.04, 0.23, 9.3, 9.7, 9.9], "bonds_at_the_saddle": "O–H 1.06 Å, H–F 1.38 Å", "log10_prefactor": 11.7}, {"step": "CH3O* → HCHO* + H*", "times": "3/2", "rev-vdW-DF2": [-0.49, 0.43, 9.5, 10.0, 10.4], "r²SCAN+rVV10": [-0.56, 0.4, 9.7, 10.3, 10.6], "optB88-vdW": [-0.39, 0.53, 8.4, 9.2, 9.7], "RPBE": [-0.45, 0.44, 9.3, 9.9, 10.3], "bonds_at_the_saddle": "C–H 1.51 Å", "log10_prefactor": 13.8}, {"step": "HCHO* → HCO* + H*", "times": "3/2", "rev-vdW-DF2": [-0.66, 0.16, 12.1, 12.3, 12.4], "r²SCAN+rVV10": [-0.77, 0.1, 12.9, 12.9, 12.9], "optB88-vdW": [-0.62, 0.21, 11.6, 11.8, 12.0], "RPBE": [-0.64, 0.2, 11.8, 12.0, 12.1], "bonds_at_the_saddle": "C–H 1.37 Å", "log10_prefactor": 13.7}, {"step": "HCO* → CO* + H*", "times": "3/2", "rev-vdW-DF2": [-1.12, 0.52, 8.8, 9.7, 10.4], "r²SCAN+rVV10": [-1.26, 0.57, 8.3, 9.3, 10.0], "optB88-vdW": [-1.09, 0.52, 8.8, 9.7, 10.4], "RPBE": [-1.25, 0.43, 9.7, 10.5, 11.0], "bonds_at_the_saddle": "C–H 1.15 Å", "log10_prefactor": 14.3}, {"step": "F* + H* → HF*", "times": "9/2", "rev-vdW-DF2": [0.85, 1.17, 1.5, 3.6, 5.1], "r²SCAN+rVV10": [1.05, 1.37, -0.6, 1.9, 3.6], "optB88-vdW": [0.84, 1.18, 1.4, 3.5, 5.0], "RPBE": [0.73, 1.1, 2.2, 4.2, 5.6], "bonds_at_the_saddle": "F–H 1.25 Å", "log10_prefactor": 13.9}, {"step": "HF* → HF(g)", "times": "6", "rev-vdW-DF2": [0.28, 0.28, 11.3, 11.7, 12.0], "r²SCAN+rVV10": [0.39, 0.39, 10.1, 10.7, 11.1], "optB88-vdW": [0.29, 0.29, 11.2, 11.6, 11.9], "RPBE": [0.02, 0.02, 13.0, 13.1, 13.1], "log10_prefactor": 14.2}]}]}, "competing_reactions": {"fastest_steps_of_each_reactant_and_ligand": {"IrF6*": [{"step": "IrF6* → IrF5* + F*", "values": "as above"}, {"step": "IrF6* + H* → IrF5* + HF*", "note": "Its top isn't a converged saddle, but is held where a learned potential's was.", "rev-vdW-DF2": [-0.71, 4.1, 5.9, 7.3], "r²SCAN+rVV10": [-0.79, 1.19, 2.8, 4.8, 6.3], "optB88-vdW": [-0.68, 1.09, 3.8, 5.7, 7.1], "RPBE": [-0.37, 1.34, 1.1, 3.5, 5.1], "log10_prefactor": 15.3}, {"step": "IrF6* → IrF6(g)", "rev-vdW-DF2": [2.92, 2.92, -14.2, -8.9, -5.2], "r²SCAN+rVV10": [3.47, 3.47, -20.0, -13.7, -9.3], "optB88-vdW": [3.07, 3.07, -15.7, -10.2, -6.3], "RPBE": [1.76, 1.76, -1.8, 1.3, 3.5], "log10_prefactor": 16.8}], "CH3OH*": [{"step": "CH3OH* + F* → CH3O* + HF*", "values": "as above"}, {"step": "CH3OH* → CH2OH* + H*", "rev-vdW-DF2": [-0.79, 0.46, 8.7, 9.3, 9.8], "r²SCAN+rVV10": [-0.92, 0.39, 9.4, 9.9, 10.3], "optB88-vdW": [-0.69, 0.56, 7.7, 8.5, 9.1], "RPBE": [-0.65, 0.56, 7.6, 8.4, 9.0], "bonds_at_the_saddle": "C–H 1.39 Å", "log10_prefactor": 13.4}, {"step": "CH3OH* → CH3O* + H*", "rev-vdW-DF2": [-0.77, 0.55, 8.5, 9.2, 9.7], "r²SCAN+rVV10": [-0.87, 0.63, 7.7, 8.6, 9.2], "optB88-vdW": [-0.75, 0.57, 8.3, 9.1, 9.6], "RPBE": [-0.69, 0.58, 8.2, 9.0, 9.5], "bonds_at_the_saddle": "O–H 1.39 Å", "log10_prefactor": 14.1}, {"step": "CH3OH* → CH3OH(g)", "rev-vdW-DF2": [0.92, 0.92, 7.0, 8.6, 9.6], "r²SCAN+rVV10": [1.11, 1.11, 5.0, 6.8, 8.1], "optB88-vdW": [0.93, 0.93, 6.9, 8.4, 9.5], "RPBE": [0.27, 0.27, 13.0, 13.1, 13.1], "log10_prefactor": 16.6}]}, "the_precursor_alone": {"about": "One dose and purge of the precursor on the clean face at 400 °C, in rev-vdW-DF2's simulation.", "gases_given_off_less_taken_up_per_nm2": {"IrF4(g)": 55000, "IrF6(g)": -37000, "IrF5(g)": 0.52}, "left_on_each_nm2": {"F*": 6.5, "IrF*": 1.5, "IrF2*": 0.18}, "doubt": "For its gases to leave at 400 °C, the model's crowding has to weaken their binding: IrF5's by at least 1.7 eV. On a real face they may stay, or react in another way.", "one_of_its_routes": "1/2 Ir(s) + IrF6(g) → 3/2 IrF4(g)", "steps": [{"step": "IrF6(g) → IrF6*", "values": "as above"}, {"step": "IrF6* → IrF5* + F*", "values": "as above"}, {"step": "IrF5* → IrF4* + F*", "values": "as above"}, {"step": "IrF4* → IrF4(g)", "times": "3/2", "rev-vdW-DF2": [3.29, 3.29, -17.4, -11.4, -7.3], "r²SCAN+rVV10": [3.53, 3.53, -19.9, -13.5, -9.0], "optB88-vdW": [3.38, 3.38, -18.3, -12.2, -7.9], "RPBE": [2.24, 2.24, -6.2, -2.2, 0.6], "log10_prefactor": 17.6}, {"step": "Ir(s) → Ir*", "times": "1/2", "reaction_energy_eV": {"rev-vdW-DF2": 0.52, "r²SCAN+rVV10": 0.51, "optB88-vdW": 0.49, "RPBE": 0.47}}, {"step": "Ir* + F* → IrF*", "times": "1/2", "rev-vdW-DF2": [-0.41, 0.42, 8.4, 9.2, 9.7], "r²SCAN+rVV10": [-0.34, 0.47, 7.8, 8.7, 9.3], "optB88-vdW": [-0.38, 0.41, 8.4, 9.2, 9.7], "RPBE": [-0.52, 0.36, 8.9, 9.6, 10.1], "bonds_at_the_saddle": "Ir–F 2.77 Å", "log10_prefactor": 12.8}, {"step": "IrF* + F* → IrF2*", "times": "1/2", "note": "Its lowest proposed path had no saddle. Any further barrier is the height of a pose on that path over the lowest one.", "rev-vdW-DF2": [0.81, 0.87, 3.9, 5.6, 6.8], "r²SCAN+rVV10": [0.77, 0.97, 2.9, 4.8, 6.1], "optB88-vdW": [0.79, 0.84, 4.2, 5.8, 6.9], "RPBE": [0.89, 0.89, 3.3, 5.0, 6.3], "log10_prefactor": 13.3}, {"step": "IrF2* + F* → IrF3*", "times": "1/2", "note": "Its lowest proposed path had no saddle. Any further barrier is the height of a pose on that path over the lowest one.", "rev-vdW-DF2": [1.14, 1.14, 0.5, 2.7, 4.3], "r²SCAN+rVV10": [1.22, 1.22, -0.4, 2.0, 3.6], "optB88-vdW": [1.09, 1.09, 1.1, 3.2, 4.7], "RPBE": [1.24, 1.24, -0.6, 1.8, 3.5], "log10_prefactor": 12.7}, {"step": "IrF3* + F* → IrF4*", "times": "1/2", "note": "Its lowest proposed path had no saddle. Any further barrier is the height of a pose on that path over the lowest one.", "rev-vdW-DF2": [0.87, 0.87, 3.6, 5.3, 6.5], "r²SCAN+rVV10": [1.01, 1.01, 2.0, 4.0, 5.4], "optB88-vdW": [0.76, 0.76, 4.7, 6.2, 7.3], "RPBE": [0.46, 0.53, 6.6, 7.6, 8.3], "log10_prefactor": 12.9}]}, "by_thermodynamics": {"about": "Each reactant's most favourable overall reaction by itself or with the film, whatever its rate, among the calculated solids and this network's gases, by rev-vdW-DF2's free energy at 300 °C.", "IrF6": "none", "CH3OH": {"reaction": "CH3OH(g) → 1/4 CO2(g) + 3/4 CH4(g) + 1/2 H2O(g)", "electronic energy, and free energy at 200, 300 and 400 °C with each gas at 1 bar, in eV": {"rev-vdW-DF2": [-0.68, -0.99, -1.04, -1.09], "r²SCAN+rVV10": [-0.7, -1.01, -1.11], "optB88-vdW": [-0.68, -0.99, -1.04, -1.1], "RPBE": [-0.78, -1.09, -1.15, -1.2]}}}, "decomposition_in_the_gas": {"method": "Single points in Gaussian bases in our DFT code, on PBE0-D3(BJ) structures, for the single steps that a search with the learned potential OrbMol-v2 found likeliest. Saddles have transition-state theory's rates, and bonds that break without one a ceiling, from rejoining at every collision. The rates are for 10 Pa of the vapour in 100 Pa of N2, and are forward ones alone, so less is lost where the products rejoin. Surfaces, chains and routes of several steps aren't counted, and can be far faster. Against 5 measured rates of silanes' and aluminium alkyls' eliminations at high pressure, the rates were off by a mean factor of 18.1 in ωB97M-V, 19.8 in PBE0-D3(BJ) and 86.0 in r²SCAN-D4. As free-energy barriers, in ωB97M-V, 8 differences between them of over 0.2 eV (0.68 on average) were 29% off, and 100% had the right sign. So ωB97M-V missed our pass mark (tenfold, with differences under 50% off and 85% right in sign). No transition metal's rate was checked, nor the slowing at low pressure. These rates aren't in the simulation.", "IrF6": {"fastest_at_400_°C": "IrF6 → IrF5 + F", "log10 of a ceiling on the calculated channels' forward rate per second at 200, 300 and 400 °C": {"ωB97M-V": [-12.5, -7.4, -4.0], "PBE0-D3(BJ)": [-14.9, -9.2, -5.4], "r²SCAN-D4": [-21.1, -14.2, -9.4], "ωB97M(2)": [-13.8, -8.3, -4.7], "CCSD(T)": [-13.4, -8.0, -4.5]}}, "CH3OH": {"fastest_at_400_°C": "CH3OH → CH3 + OH", "log10 of a ceiling on the calculated channels' forward rate per second at 200, 300 and 400 °C": {"ωB97M-V": [-27.2, -20.1, -15.0], "PBE0-D3(BJ)": [-26.3, -19.3, -14.4], "r²SCAN-D4": [-24.5, -17.9, -13.2], "ωB97M(2)": [-27.5, -20.3, -15.2], "CCSD(T)": [-26.8, -19.7, -14.8]}}}}, "simulated_growth": {"about": "Simulated every 25 °C. Growth is the metal's atoms a nm² in the last cycle, and counts from 0.15. It's unlimited, as in chemical vapour deposition, if it's over 30 or if a dose of the precursor by itself still deposits over a quarter as much after 200 to 1,900 s of it, on the shared steps, which lack any traps or routes that this cycle's add. That deposit may then still be changing, by tenfold or more. What one reactant deposits otherwise is named at about that share, and etching is a net loss of the metal. Such rates assume an endless supply of gas. Self-limited growth needn't be saturated, since the cycle may clear the residues that stop a reactant by itself. A window is where growth is self-limited, the metal's share of the deposit is within 9 at.% of the film's, the precursor doesn't go on depositing with its residues, and no foreign solid is named. One is named only if it's favoured at the end of every dose (in unlimited growth, of the precursor's), among the elements and the incomplete set of compounds, nearly all binary, that were calculated. The face also has to hold over one atom a nm² of each of its foreign elements, even if only in whole ligands, so a solid may be favoured within a window too. Of several, the one that gains most for each of its atoms is named, though another may be more stable. All four functionals put every checked deposition from a halide, a carbonyl or RuO4 too far uphill, by about half of its enthalpy's mean size, so a lack of growth, or etching, may be false even where they agree.", "doubt": "In the model all sites are alike, and each fragment and top has the best place that was found, so on this face every site can act as the step's edge, and the terraces have no paths of their own. IrF4 leaves as fast as its vapour pressure in the model allows at 50 °C in r²SCAN+rVV10; 50 °C in optB88-vdW. That rate is an upper bound, and the pressure can be several powers of ten off, so any etching, onset or end of growth there is unsure. Whether the film grows up to 400 °C in rev-vdW-DF2 is reversed if a metal atom can join or leave the film with one halogen, as at a kink. Whether rev-vdW-DF2 has a window rests on which adsorbates are assumed to crowd each other.", "rev-vdW-DF2": {"outcomes": {"50 to 75 °C": "no growth of Ir, with solid C favoured", "100 °C": "self-limited growth, with solid C favoured", "125 to 150 °C": "self-limited growth", "175 °C": "no growth of Ir", "200 to 250 °C": "etching", "275 to 650 °C": "etching, with solid C favoured"}, "°C": [100, 150, 200, 250, 300, 350, 400], "Ir in a cycle": [0.17, 0.22, -40, -500, -2300, -7400, -18000], "Ir from the precursor alone": [0, 0, -47, -510, -2400, -7700, -18000], "at_75_°C_where_the_cycles_give_no_growth": {"left_on_each_nm2": {"CO*": 9.0, "H*": 4.2}, "most_limiting_step": "CO* → CO(g), in the dose and purge of IrF6. Its barrier on the bare face is 2.45 eV. Made ten times faster both ways, it raises the growth a few cycles later from 0.039 to 0.61, the most of 16 tried that pile up no residue. Over the last 20 of 200 more cycles the mean growth is 0.61 with that haste, and 0.039 without."}}, "r²SCAN+rVV10": {"outcomes": {"50 °C": "no growth of Ir", "75 to 100 °C": "no growth of Ir, with solid C favoured", "125 to 225 °C": "no growth of Ir", "250 to 275 °C": "etching", "300 to 650 °C": "etching, with solid C favoured"}, "°C": [100, 150, 200, 250, 300, 350, 400], "Ir in a cycle": [0, 0, -0.017, -0.29, -0.36, -0.59, -2.8], "Ir from the precursor alone": [0, 0, 0, 0, 0, -2.2, -36000], "still_changing_in_the_last_cycle": "375 to 450 °C", "at_225_°C_where_the_cycles_give_no_growth": {"left_on_each_nm2": {"CO*": 8.9, "H*": 5.5, "C2*": 0.13}}}, "optB88-vdW": {"outcomes": {"50 to 75 °C": "self-limited growth, with solid C favoured", "100 to 125 °C": "no growth of Ir", "150 to 225 °C": "etching", "250 to 650 °C": "etching, with solid C favoured"}, "°C": [100, 150, 200, 250, 300, 350, 400], "Ir in a cycle": [-0.098, -0.46, -2.7, -1100, -6800, -22000, -40000], "Ir from the precursor alone": [0, 0, -4.5, -1200, -9300, -25000, -40000], "still_changing_in_the_last_cycle": "200 and 275 to 300 °C"}, "RPBE": {"outcomes": {"50 to 650 °C": "etching"}, "°C": [100, 150, 200, 250, 300, 350, 400], "Ir in a cycle": [-450, -9000, -5400, -4700, -4500, -4500, -4400], "Ir from the precursor alone": [-450, -9000, -5400, -4700, -4500, -4500, -4400]}, "rev-vdW-DF2, if every adsorbate crowds every other": {"50 to 100 °C": "no growth of Ir, with solid C favoured", "125 °C": "no growth of Ir", "150 to 200 °C": "etching", "225 to 650 °C": "etching, with solid C favoured"}, "rev-vdW-DF2, if a metal atom can join or leave the film with one halogen, as at a kink": {"50 to 100 °C": "self-limited growth, with solid C favoured", "125 to 250 °C": "etching", "275 to 650 °C": "etching, with solid C favoured"}}, "one_simulated_cycle": {"about": "Cycle 100 of rev-vdW-DF2's simulation at 150 °C, on each nm². Only the largest amounts are given.", "doses": [{"dose": "IrF6", "gases_given_off_less_taken_up": {"IrF6(g)": -9.6, "IrF4(g)": 8.8, "CO(g)": 7.0, "HF(g)": 5.5}, "left_after_its_purge": {"F*": 16}}, {"dose": "CH3OH", "gases_given_off_less_taken_up": {"HF(g)": 14, "CH3OH(g)": -8.3, "H2(g)": 5.9, "HCHO(g)": 1.3, "IrF6(g)": 0.5, "CO(g)": 0.017}, "left_after_its_purge": {"CO*": 7.0, "H*": 5.5}}]}, "simulated_window_up_to_400_°C": {"rev-vdW-DF2": "125 to 150 °C", "r²SCAN+rVV10": "none", "optB88-vdW": "none", "RPBE": "none", "agreement": "The functionals disagree on whether there is one.", "rev-vdW-DF2, if every adsorbate crowds every other": "none", "rev-vdW-DF2, if a metal atom can join or leave the film with one halogen, as at a kink": "none", "caveat": "Within rev-vdW-DF2's window, a long dose of the precursor by itself favours solid IrF3. It might go on decomposing on that solid, which the model can't show, so a real window may end far lower.", "solids_within_a_cycle": "At 150 °C rev-vdW-DF2 favours solid C after CH3OH, by 0.43 eV an atom. The model keeps such atoms on top, for another dose to remove, so a real film may be less pure, or that solid.", "self-limited growth, without the window's other conditions": {"rev-vdW-DF2": "100 to 150 °C", "r²SCAN+rVV10": "none", "optB88-vdW": "50 to 75 °C", "RPBE": "none"}}}